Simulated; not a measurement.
{"formula": "CsOsO3N", "space_group": "Pnma", "property": "Mössbauer parameters", "of": {"nucleus": "189Os"}, "method": {"name": "r²SCAN", "program": "dft", "known_error": "These runs use's own PAW data, which differ from the ground state's."}, "notes": ["The parameters are for atoms at rest. Velocities are for the γ ray of 36.2 keV. The coupling is eQVzz, for the ground level's tabulated quadrupole moment Q of +860 mb (Stone, IAEA, INDC(NDS)-0833, 2021).", "The isomer shift is against a source of ¹⁸⁹Ir, from the density at the nucleus by a straight line that is fitted to the measured shifts of 5 sites. So few sites, none of them in an alloy, make the known error itself unsure, and three of them are complex ions, which we calculated in salts of our own choice. We haven't compared this nucleus's calculated couplings with measured ones.", "Spin–orbit coupling is left out, which can move the gradients at and beside Os. In our tests it moved some heavy elements' by next to nothing, and Bi's in Bi₂Se₃ by over half.", "The remaining notes are on the crystal's structure and ground state.", "The gap in r²SCAN is typically 20 to 30% too narrow, by our tests."], "values": {"sites": {"Os": {"isomer_shift_mm_per_s": -3.48, "quadrupole_coupling_mm_per_s": 4.93, "Vzz_1e21_V_per_m2": 6.93, "asymmetry": 0.38, "Vzz_axis": "towards a neighbouring N"}}}, "structure": {"cell": {"a": 8.431, "b": 7.274, "c": 8.076}, "sites": [["Cs", "4c", 0.1343, 0.25, 0.1568], ["Os", "4c", 0.1219, 0.25, 0.6601], ["O", "4c", 0.4655, 0.25, 0.9807], ["O", "8d", 0.12, 0.0537, 0.7837], ["N", "4c", 0.2918, 0.25, 0.5519]], "relaxed_in": "r²SCAN", "starting_structure": "a measured one from the Crystallography Open Database"}, "ground_state": {"method": "r²SCAN", "program": "dft", "energy_above_hull_meV_per_atom": 112, "magnetic_order": "none"}, "notes_on_the_results": {"notes": ["By Löwdin's projections in the DFT code, Os's d orbitals hold 5.60 electrons, and dxy + dx²−y² − (dxz + dyz)/2 − dz² is −0.23, with z along the axis of Vzz. These counts move charge from anions to cations, so they compare only between sites with like neighbours, and to about 0.03 electron. A positive imbalance makes Vzz more positive, but uneven p orbitals, which aren't counted, often outweigh it."]}, "run_times": {"this_property": ["r²SCAN single point with electric field gradients (24 atoms, 96 k-points): 1.9 min on 4 vCPUs (Intel Xeon).", "r²SCAN single point (24 atoms, 96 k-points): 21 s on 16 vCPUs (Intel Xeon).", "Together these used 13 vCPU-minutes."]}}